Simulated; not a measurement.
{"formula": "ZnS", "space_group": "P3m1", "property": "Raman spectrum", "method": {"name": "harmonic modes at Γ, from force constants, Born charges and Raman tensors by perturbation theory in r²SCAN, with Placzek's formula for a powder's areas at 532 nm and 300 K, off resonance", "program": "The DFT code, with our own scripts for the modes, their symmetries and their areas", "known_error": "In our tests on 40 insulators, half of 110 measured Raman lines were met within 1.4%, and nine in ten within 7%; the line of largest area was the one that is measured strongest in 8 of 10 crystals (whose spectra we took from memory), and no efficiency was set against a measured one."}, "notes": ["Strongest means of largest area. Widths aren't calculated, and a narrow line may stand taller.", "Only a few kinds of bond are examined in naming a mode's motion, so it may also stretch others.", "Polar modes are given at their transverse frequencies, with only the Raman area that is scattered within about 15 cm⁻¹ of those. Their longitudinal and oblique waves scatter at other frequencies, and are left out of the lines, the total and the shares.", "Stability away from Γ wasn't calculated.", "The remaining notes are on the crystal's structure and ground state.", "The gap in r²SCAN is typically 20 to 30% too narrow, by our tests."], "caution": "Some of these results are doubtful; see the notes after them.", "values": {"lines_allowed_by_symmetry": 54, "strongest_line_cm-1": 272, "strongest_line_percent_of_area": 20, "strongest_line_efficiency_1e-9_per_cm_per_sr": 7.8, "total_efficiency_1e-9_per_cm_per_sr": 39, "lines": [{"frequency_cm-1": 20, "symmetry": "E", "area_percent_of_strongest": null, "kinetic_energy_and_motion": "Zn 68%, S 32%"}, {"frequency_cm-1": 20, "symmetry": "E", "area_percent_of_strongest": null, "kinetic_energy_and_motion": "Zn 68%, S 32%"}, {"frequency_cm-1": 38, "symmetry": "E", "area_percent_of_strongest": null, "kinetic_energy_and_motion": "Zn 69%, S 31%"}, {"frequency_cm-1": 38, "symmetry": "E", "area_percent_of_strongest": null, "kinetic_energy_and_motion": "Zn 69%, S 31%"}, {"frequency_cm-1": 45, "symmetry": "A1", "area_percent_of_strongest": null, "kinetic_energy_and_motion": "Zn 68%, S 32%"}, {"frequency_cm-1": 45, "symmetry": "A1", "area_percent_of_strongest": null, "kinetic_energy_and_motion": "Zn 68%, S 32%"}, {"frequency_cm-1": 52, "symmetry": "E", "area_percent_of_strongest": 2, "kinetic_energy_and_motion": "Zn 71%, S 29%"}, {"frequency_cm-1": 52, "symmetry": "E", "area_percent_of_strongest": "<1", "kinetic_energy_and_motion": "Zn 71%, S 29%"}, {"frequency_cm-1": 62, "symmetry": "E", "area_percent_of_strongest": 2, "kinetic_energy_and_motion": "Zn 73%, S 27%"}, {"frequency_cm-1": 62, "symmetry": "E", "area_percent_of_strongest": 7, "kinetic_energy_and_motion": "Zn 73%, S 27%"}, {"frequency_cm-1": 68, "symmetry": "E", "area_percent_of_strongest": "<1", "kinetic_energy_and_motion": "Zn 74%, S 26%"}, {"frequency_cm-1": 68, "symmetry": "E", "area_percent_of_strongest": 2, "kinetic_energy_and_motion": "Zn 74%, S 26%"}, {"frequency_cm-1": 71, "symmetry": "E", "area_percent_of_strongest": 4, "kinetic_energy_and_motion": "Zn 75%, S 25%"}, {"frequency_cm-1": 71, "symmetry": "E", "area_percent_of_strongest": 2, "kinetic_energy_and_motion": "Zn 75%, S 25%"}, {"frequency_cm-1": 72, "symmetry": "E", "area_percent_of_strongest": 13, "kinetic_energy_and_motion": "Zn 76%, S 24%"}, {"frequency_cm-1": 88, "symmetry": "A1", "area_percent_of_strongest": "<1", "kinetic_energy_and_motion": "Zn 71%, S 29%"}, {"frequency_cm-1": 88, "symmetry": "A1", "area_percent_of_strongest": "<1", "kinetic_energy_and_motion": "Zn 71%, S 29%"}, {"frequency_cm-1": 126, "symmetry": "A1", "area_percent_of_strongest": "<1", "kinetic_energy_and_motion": "Zn 76%, S 24%"}, {"frequency_cm-1": 126, "symmetry": "A1", "area_percent_of_strongest": 2, "kinetic_energy_and_motion": "Zn 76%, S 24%"}, {"frequency_cm-1": 156, "symmetry": "A1", "area_percent_of_strongest": "<1", "kinetic_energy_and_motion": "Zn 83%, S 17%"}, {"frequency_cm-1": 157, "symmetry": "A1", "area_percent_of_strongest": "<1", "kinetic_energy_and_motion": "Zn 83%, S 17%"}, {"frequency_cm-1": 179, "symmetry": "A1", "area_percent_of_strongest": 1, "kinetic_energy_and_motion": "Zn 90%"}, {"frequency_cm-1": 179, "symmetry": "A1", "area_percent_of_strongest": 1, "kinetic_energy_and_motion": "Zn 90%"}, {"frequency_cm-1": 192, "symmetry": "A1", "area_percent_of_strongest": "<1", "kinetic_energy_and_motion": "Zn 95%"}, {"frequency_cm-1": 192, "symmetry": "A1", "area_percent_of_strongest": "<1", "kinetic_energy_and_motion": "Zn 95%"}, {"frequency_cm-1": 196, "symmetry": "A1", "area_percent_of_strongest": "<1", "kinetic_energy_and_motion": "Zn 97%"}, {"frequency_cm-1": 272, "symmetry": "A1", "area_percent_of_strongest": 100, "kinetic_energy_and_motion": "S 67%, Zn 33%; stretches Zn–S"}, {"frequency_cm-1": 274, "symmetry": "E", "area_percent_of_strongest": 98, "kinetic_energy_and_motion": "S 67%, Zn 33%; stretches Zn–S"}, {"frequency_cm-1": 274, "symmetry": "E", "area_percent_of_strongest": 3, "kinetic_energy_and_motion": "S 68%, Zn 32%; stretches Zn–S"}, {"frequency_cm-1": 275, "symmetry": "E", "area_percent_of_strongest": 92, "kinetic_energy_and_motion": "S 68%, Zn 32%; stretches Zn–S"}, {"frequency_cm-1": 275, "symmetry": "E", "area_percent_of_strongest": 52, "kinetic_energy_and_motion": "S 69%, Zn 31%; stretches Zn–S"}, {"frequency_cm-1": 276, "symmetry": "E", "area_percent_of_strongest": 8, "kinetic_energy_and_motion": "S 69%, Zn 31%; stretches Zn–S"}, {"frequency_cm-1": 277, "symmetry": "E", "area_percent_of_strongest": "<1", "kinetic_energy_and_motion": "S 71%, Zn 29%; stretches Zn–S"}, {"frequency_cm-1": 279, "symmetry": "E", "area_percent_of_strongest": 15, "kinetic_energy_and_motion": "S 71%, Zn 29%; stretches Zn–S"}, {"frequency_cm-1": 280, "symmetry": "E", "area_percent_of_strongest": 9, "kinetic_energy_and_motion": "S 73%, Zn 27%; stretches Zn–S"}, {"frequency_cm-1": 280, "symmetry": "E", "area_percent_of_strongest": 42, "kinetic_energy_and_motion": "S 73%, Zn 27%; stretches Zn–S"}, {"frequency_cm-1": 281, "symmetry": "E", "area_percent_of_strongest": 6, "kinetic_energy_and_motion": "S 74%, Zn 26%; stretches Zn–S"}, {"frequency_cm-1": 285, "symmetry": "E", "area_percent_of_strongest": "<1", "kinetic_energy_and_motion": "S 74%, Zn 26%; stretches Zn–S"}, {"frequency_cm-1": 286, "symmetry": "E", "area_percent_of_strongest": 5, "kinetic_energy_and_motion": "S 75%, Zn 25%; stretches Zn–S"}, {"frequency_cm-1": 286, "symmetry": "E", "area_percent_of_strongest": "<1", "kinetic_energy_and_motion": "S 75%, Zn 25%; stretches Zn–S"}, {"frequency_cm-1": 288, "symmetry": "E", "area_percent_of_strongest": "<1", "kinetic_energy_and_motion": "S 75%, Zn 25%; stretches Zn–S"}, {"frequency_cm-1": 338, "symmetry": "A1", "area_percent_of_strongest": 2, "kinetic_energy_and_motion": "S 94%; stretches Zn–S"}, {"frequency_cm-1": 338, "symmetry": "A1", "area_percent_of_strongest": "<1", "kinetic_energy_and_motion": "S 93%; stretches Zn–S"}, {"frequency_cm-1": 338, "symmetry": "A1", "area_percent_of_strongest": 4, "kinetic_energy_and_motion": "S 92%; stretches Zn–S"}, {"frequency_cm-1": 338, "symmetry": "A1", "area_percent_of_strongest": 3, "kinetic_energy_and_motion": "S 88%; stretches Zn–S"}, {"frequency_cm-1": 339, "symmetry": "A1", "area_percent_of_strongest": "<1", "kinetic_energy_and_motion": "S 89%; stretches Zn–S"}, {"frequency_cm-1": 339, "symmetry": "A1", "area_percent_of_strongest": "<1", "kinetic_energy_and_motion": "S 85%; stretches Zn–S"}, {"frequency_cm-1": 339, "symmetry": "A1", "area_percent_of_strongest": 1, "kinetic_energy_and_motion": "S 88%; stretches Zn–S"}, {"frequency_cm-1": 340, "symmetry": "A1", "area_percent_of_strongest": 2, "kinetic_energy_and_motion": "S 76%, Zn 24%; stretches Zn–S"}, {"frequency_cm-1": 340, "symmetry": "A1", "area_percent_of_strongest": "<1", "kinetic_energy_and_motion": "S 77%, Zn 23%; stretches Zn–S"}, {"frequency_cm-1": 341, "symmetry": "A1", "area_percent_of_strongest": "<1", "kinetic_energy_and_motion": "S 71%, Zn 29%; stretches Zn–S"}, {"frequency_cm-1": 342, "symmetry": "A1", "area_percent_of_strongest": "<1", "kinetic_energy_and_motion": "S 72%, Zn 28%; stretches Zn–S"}, {"frequency_cm-1": 342, "symmetry": "A1", "area_percent_of_strongest": 1, "kinetic_energy_and_motion": "S 69%, Zn 31%; stretches Zn–S"}, {"frequency_cm-1": 342, "symmetry": "A1", "area_percent_of_strongest": 12, "kinetic_energy_and_motion": "S 69%, Zn 31%; stretches Zn–S"}], "optical_modes_by_where_symmetry_allows_them": {"Raman and infrared": "27A1 + 27E"}, "mean_electronic_permittivity": 5.41}, "measured": ["Measured on ZnS (zinc blende, F-43m): electronic permittivity 5.1.", "Measured on ZnS (phase not stated): electronic permittivity 5.13 (square of refractive index).", "Measured on ZnS (phase not stated): electronic permittivity 5.13 (single crystal, square of refractive index extrapolated to long wavelength, prism refraction)."], "structure": {"cell": {"a": 3.809, "c": 43.622}, "sites": [["Zn", "1a", 0, 0, 0], ["Zn", "1a", 0, 0, 0.143], ["Zn", "1a", 0, 0, 0.2861], ["Zn", "1a", 0, 0, 0.5003], ["Zn", "1a", 0, 0, 0.7144], ["Zn", "1b", "1/3", "2/3", 0.0714], ["Zn", "1b", "1/3", "2/3", 0.2145], ["Zn", "1b", "1/3", "2/3", 0.3575], ["Zn", "1b", "1/3", "2/3", 0.6431], ["Zn", "1b", "1/3", "2/3", 0.8572], ["Zn", "1c", "2/3", "1/3", 0.4289], ["Zn", "1c", "2/3", "1/3", 0.5718], ["Zn", "1c", "2/3", "1/3", 0.7858], ["Zn", "1c", "2/3", "1/3", 0.9287], ["S", "1a", 0, 0, 0.0535], ["S", "1a", 0, 0, 0.1966], ["S", "1a", 0, 0, 0.3397], ["S", "1a", 0, 0, 0.5539], ["S", "1a", 0, 0, 0.7679], ["S", "1b", "1/3", "2/3", 0.125], ["S", "1b", "1/3", "2/3", 0.2681], ["S", "1b", "1/3", "2/3", 0.411], ["S", "1b", "1/3", "2/3", 0.6966], ["S", "1b", "1/3", "2/3", 0.9108], ["S", "1c", "2/3", "1/3", 0.4823], ["S", "1c", "2/3", "1/3", 0.6253], ["S", "1c", "2/3", "1/3", 0.8393], ["S", "1c", "2/3", "1/3", 0.9822]], "relaxed_in": "r²SCAN", "starting_structure": "a calculated one from the Materials Project"}, "ground_state": {"method": "r²SCAN", "program": "dft", "energy_above_hull_meV_per_atom": 0, "magnetic_order": "none"}, "notes_on_the_results": {"notes": ["Its lines under 50 cm⁻¹ aren't counted among the strongest, in the shares or in the efficiencies. They lie close to the laser's own line, and their areas go nearly as the inverse square of an unsure frequency. As calculated, and in percent of the strongest line above 50 cm⁻¹, those areas are 17 at 20, under 1 at 20, 5 at 38, 29 at 38, under 1 at 45 and 2 at 45 cm⁻¹.", "The line at 274 cm⁻¹ is 98% as strong as the strongest, so a small error could make them change places.", "A spectrum might not resolve the strongest and the line at 273.9 cm⁻¹. As one line, they would have an efficiency of 15.5 × 10⁻⁹ per cm and steradian, but only vibrations that symmetry makes equal count as one line here.", "In the vibration at 272 cm⁻¹, with the largest move of an atom taken as 0.1 Å, the first-order changes of length include −0.05 to +0.15 Å for Zn–S (2.33 to 2.34 Å long).", "With a least direct gap of only 2.73 eV in r²SCAN, the Raman strengths are rough, and in our test a gap of 1.2 eV gave ZnO the wrong strongest line. They grow fast as a gap narrows, so any error in the gap shows in them, and a laser of 2.33 eV that is near the real gap, or above it, gives other strengths, by resonance."]}, "run_times": {"this_property": ["r²SCAN DFPT Γ-point phonons, permittivity and Born charges with their ground state (28 atoms, 49 k-points, further k-points of its own for the field's response): 1.7 min on 16 vCPUs (AMD EPYC).", "r²SCAN DFPT Raman tensors and χ⁽²⁾ with their ground state (28 atoms, 36 k-points, 121-point k-mesh for the density and further k-points of its own for the field's response): 13 min on 16 vCPUs (Intel Xeon).", "Together these used 3.9 vCPU-hours."]}}